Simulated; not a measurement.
{"formula": "SbO2F", "space_group": "Cc", "property": "point defect", "of": {"defect": "W on Sb's site"}, "method": {"name": "HSE06 supercell at one k-point, with the atoms held where r²SCAN left them after a search in PBEsol, and corrected for its size", "program": "VASP 6.6.1, with our DFT code for the band gap and the permittivities, and pydefect 0.10.1 for the correction"}, "notes": ["Charges from +1 to −1 were calculated, in a supercell of 64 atoms whose images lie 10.1 Å apart. There, at one mean-value k-point, away from Γ, VASP relaxed ten defect structures with PBEsol, and then, with r²SCAN, the best at each charge that the defect held. A relaxation stops, often at its first step in the second functional, once it is predicted to gain under 4 meV more in the first or 8 meV in the second, and that gain is counted. One that runs out of steps may have up to 50 meV left. The size correction (after Kumagai and Oba) uses a static permittivity of 8.8 to 14.1 by axis.", "Only the nearest neighbours are listed, so longer bonds may be left out.", "Spin–orbit coupling is left out, though it is strong in the 5d shell of W, so any level or spin that involves that shell is less sure.", "The remaining notes are on the crystal's structure and ground state.", "The gap in r²SCAN is typically 20 to 30% too narrow, by our tests."], "caution": "Some of these results are doubtful; see the notes after them.", "values": {"host_band_gap_eV": 3.23, "stable_charges": [1, 0], "further_charges_may_be_stable": true, "transition_levels": [{"charges": "+1/0", "above_valence_band_eV": 3.18, "below_conduction_band_eV": 0.05, "kind": "shallow donor"}]}, "structure": {"cell": {"a": 8.618, "b": 5.17, "c": 5.468, "beta": 124.58}, "sites": [["Sb", "4a", 0, 0.2185, 0], ["O", "4a", 0.0665, 0.0781, 0.7489], ["O", "4a", 0.2403, 0.3804, 0.2622], ["F", "4a", 0.4315, 0.0559, 0.7495]], "relaxed_in": "r²SCAN", "starting_structure": "a calculated one from the Materials Project"}, "ground_state": {"method": "r²SCAN", "program": "our DFT code", "energy_above_hull_meV_per_atom": 24, "magnetic_order": "none"}, "notes_on_the_results": {"notes": ["VASP then ran HSE06 on three of the defect's structures and on the perfect cell, with the atoms held. Those are the states that were stable in r²SCAN or might become so, with any other spin that lay lowest in PBEsol but that neither of the two could hold, and the hybrid hasn't tested any other charge. The valence-band top is the perfect cell's highest level, moved by r²SCAN's step from its k-point to the true top, and the gap of 3.2 eV is HSE06's by our DFT code. These values leave out spin–orbit coupling, which hardly changes the ground state's gap.", "As the Fermi level rises through the gap, the defect's charge goes from +1 to 0. (+1/0) is shallow: no deeper state of its electron was found, and a hydrogen-like model with a calculated band mass of 0.48 free-electron masses binds it by roughly 0.05 eV. No negative state was found to be stable in the gap.", "Counting from the valence-band top, the study from r²SCAN's energies, in the same gap, has (+1/0) shallow, about 0.05 eV from the conduction-band bottom by a hydrogen-like model.", "At a charge of +1, it has 4 O at 1.78 to 1.87 Å and 2 F at 2.13 Å, where Sb had 4 O at 1.91 Å and 2 F at 2.09 to 2.12 Å.", "Where W has a partly filled d or f shell, its levels are less sure, since its structures and spins come from semilocal functionals, and a hybrid too can misplace such a shell. At a charge of −1 the extra electrons spread widely from each of the search's usual starting structures that settled in PBEsol, whose conduction band lies too low. So four distorted starting structures were relaxed again at a k-point where that band lies 0.60 eV higher. None gave a settled structure with those electrons localised in the gap. A DX centre isn't ruled out.", "These further numbers aren't settled. Another state at a charge of 0 isn't counted, since some of the charge is in a band. If it is counted, then by HSE06's own states, at +1 and 0, (+1/0) lies 0.35 eV inside the conduction band. The energy of so spread an electron depends on the cell. At its one k-point, the perfect crystal's lowest empty level lies 0.49 eV above the conduction-band bottom, and the electron gains up to 0.16 eV by exchange with itself.", "A shallow level's depth isn't the hybrid's own, since the model takes its mass and permittivity from the study in r²SCAN. HSE06 often makes so wide a gap too narrow, by a few tenths of an eV or, in the widest, by over 2 eV, so levels may lie further from one edge or both than is given, and one just inside the true gap may be missed.", "The remaining notes are on the crystal's structure and ground state.", "The crystal lies 24 meV per atom above another structure of this formula, one from our own calculations in space group P2_1/c, whose strongest bonds, judged by their lengths, form layers."], "on_the_method": {"known_error": "Twenty donors' levels were 0.13 eV from measured ones on average, but the eight deeper than 0.1 eV were 0.3 off and the worst 1.2."}}, "run_times": {"this_property": ["Our DFT code, r²SCAN single point (8 atoms, 100 k-points): 8 s on 4 vCPUs (Intel Xeon 6975P-C).", "Our DFT code, HSE06 single point with band energies (8 atoms, 100 k-points, bands at 2 k-points): 24 s on 16 vCPUs (Intel Xeon).", "Our DFT code, r²SCAN single point with band energies (8 atoms, 196 k-points, bands at 4 k-points): 11 s on 4 vCPUs (Intel Xeon).", "Our DFT code, r²SCAN DFPT Γ-point phonons, permittivity and Born charges with their ground state (8 atoms, 144 k-points, further k-points of its own for the field's response): 36 s on 16 vCPUs (Intel Xeon).", "pydefect, finite-size charge corrections, 18 runs: 1 to 4 s each on 4 vCPUs, summing to 39 s.", "Its runs, timed or not, include those on the perfect crystal, and the semilocal search for the defect's structures."]}}